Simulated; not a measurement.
{"formula": "Eu2P3O10", "space_group": "Cm", "property": "magnetic moments under pressure", "method": {"name": "r²SCAN, from cells of slightly less and more volume with the shape and atoms relaxed, at 0 K", "program": "dft", "known_error": "In our tests of r²SCAN on three strongly magnetic metals, the net moment's fall with pressure was within 12% of the measured one in two of them, but three times too small in YFe₂, and in 29 crystals whose d ln m/d ln V was 1 or more, another meta-GGA found no magnetic order in half, and typically differed by a factor of two in the rest."}, "notes": ["The remaining notes are on the crystal's structure and ground state.", "r²SCAN can make the volume of a compound of divalent Eu 5% too small. It also binds trivalent Eu too weakly, by about 0.6 eV for each Eu atom beyond its usual error, in our test against measurement.", "r²SCAN can choose the wrong magnetic order in a metal."], "caution": "The crystal's structure or ground state is in some doubt; see the notes after the results.", "values": {"log_moment_slope_with_log_volume": 0.01, "hydrostatic_bulk_modulus_GPa": 81.1}, "structure": {"cell": {"a": 5.479, "b": 14.542, "c": 4.806, "beta": 99.01}, "sites": [["Eu", "4b", 0, 0.1459, 0], ["P", "2a", 0.4458, 0, 0.7754], ["P", "4b", 0.0754, 0.3372, 0.4768], ["O", "2a", 0.2477, 0, 0.9611], ["O", "2a", 0.7118, 0, 0.9067], ["O", "4b", 0.138, 0.2753, 0.7321], ["O", "4b", 0.3078, 0.3847, 0.4202], ["O", "4b", 0.3848, 0.0854, 0.5714], ["O", "4b", 0.4123, 0.204, 0.224]], "relaxed_in": "r²SCAN", "starting_structure": "a guess, made by putting other elements into another crystal's structure, and relaxing or resizing it with learned potentials"}, "ground_state": {"method": "r²SCAN", "program": "dft", "energy_above_hull_meV_per_atom": 0, "magnetic_order": "ferromagnetic", "kind_of_order_is_decided_in_this_method": false}, "notes_on_the_results": {"notes": ["With 2% less and more volume (steps of 0.02 in ln V), and the shape and atoms relaxed, in the same magnetic order, the pressure changes by +1.69 and −1.55 GPa, which is a bulk modulus of 81.1 GPa. Each 1% of volume changes a by 0.31%, b by 0.33% and c by 0.38%, and the angles too.", "The integral of the spin density's size, which is 0.88 μB per atom, changes by −0.02% when squeezed and by +0.02% when stretched, so d ln m/d ln V is 0.01. The net moment doesn't change.", "The remaining notes are on the crystal's structure and ground state.", "Its Eu has a moment of about 6 μB, which marks it as trivalent, or nearly so. The real trivalent ion has no moment in its ground state, since its orbital moment, which is left out here, cancels its spin. r²SCAN also puts its one empty majority-spin 4f level at or just above the Fermi level, which closes any real gap or makes it far too narrow.", "The magnetic order is undecided, since the lowest states are too close to rank with confidence.", "r²SCAN puts europium's filled 4f states too high, which often closes a gap, and then makes its magnetic order unreliable. In that functional the crystal's electrons nearly fill whole bands, so the real one may well be a semiconductor."]}, "run_times": {"this_property": ["r²SCAN relaxation in a fixed cell, 7 runs (15 atoms, 448 k-points, spin-polarised): from 1.8 min (4 steps) to 6.2 min (7 steps) on 16 vCPUs (Intel Xeon), summing to 26 min."]}}